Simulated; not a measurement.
{"series": "Capture at the levels of Y_Hf–Li_i in monoclinic HfO₂", "what_changes": "the charge", "about": "These values are gathered from the members' own records, and the series may have further members that aren't given here. A pair of members is compared in the methods that have both. The methods disagree on it if two put it in opposite orders, each by more than any stated margin, and it's otherwise too close to tell if one is within that margin. Signs are counted likewise. A percentage is null where the mean size is within the margin. Agreement between methods doesn't show that they're right.", "quantities": [{"quantity": "the level above the valence band, in eV", "methods_and_checks": ["DFT, in supercells of 120 to 224 sites, with the screened hybrid HSE06, r²SCAN with 1/ε∞ of exact exchange (DD-r²SCAN), the middle-range hybrid HISS and plain r²SCAN. Each has its own band edges and its own curves, along the line between the two charges' minima. A small v is a vacancy. HSE06's levels passed their lab check, missing 55 measured ones, mostly in Si, Ge and GaN, by 0.13 eV on average (10% of the gap), while HISS's and r²SCAN's failed it. HSE06's differences within a host missed by 0.14 eV, nearly their own mean size, its only three in oxides were about 0.4 eV too shallow, and no gate oxide or silicon nitride was checked."], "members": [{"member": "(+1/0)", "note": "Its own record has further notes. The search for starts, in HSE06 or r²SCAN, met a state well under its own lowest Y_Hf–Li_i(+1), at this charge or another, in which the host had rearranged further or another defect had formed. That state wasn't taken as a start.", "HSE06": 0.3, "DD-r²SCAN": 0.78, "HISS": 0.82}, {"member": "(0/-1)", "note": "-1 is never the stable charge. Its own record has further notes. It's outside the gap in r²SCAN.", "HSE06": 5.61, "DD-r²SCAN": 6.12, "HISS": 6.37, "r²SCAN": 4.73}, {"member": "(-1/-2)", "note": "-1 is never the stable charge. Its own record has further notes. It's outside the gap in r²SCAN.", "HSE06": 5.59, "DD-r²SCAN": 6.15, "HISS": 6.37, "r²SCAN": 4.76}], "agreement": {"margin": 0.03, "all methods": {"on_each_member's_sign": {"agree": 3, "disagree": 0}, "on_each_pair's_order": {"disagree": 0}}, "DD-r²SCAN against HSE06": {"on_each_member's_sign": {"agree": 3, "disagree": 0}, "on_each_pair's_order": {"disagree": 0}, "mean_difference": 0.517, "mean_absolute_difference_as_percent_of_the_mean_size": 13.5, "mean_absolute_difference_in_changes_between_members_as_percent_of_their_mean_size": 1.5}, "HISS against HSE06": {"on_each_member's_sign": {"agree": 3, "disagree": 0}, "on_each_pair's_order": {"disagree": 0}, "mean_difference": 0.687, "mean_absolute_difference_as_percent_of_the_mean_size": 17.9, "mean_absolute_difference_in_changes_between_members_as_percent_of_their_mean_size": 4.9}, "r²SCAN against HSE06": {"on_each_member's_sign": {"disagree": 0}, "on_each_pair's_order": {"agree": 0, "disagree": 0}, "mean_difference": -0.855, "mean_absolute_difference_as_percent_of_the_mean_size": 15.3, "mean_absolute_difference_in_changes_between_members_as_percent_of_their_mean_size": null}}}, {"quantity": "the mean of the two charges' relaxation energies, in eV", "methods_and_checks": ["DFT, in supercells of 120 to 224 sites, with the screened hybrid HSE06, r²SCAN with 1/ε∞ of exact exchange (DD-r²SCAN), the middle-range hybrid HISS and plain r²SCAN. Each has its own band edges and its own curves, along the line between the two charges' minima. A small v is a vacancy. These missed their lab check: 20 in HSE06, mostly in GaN, were too large by 0.17 eV on average (53% of their mean), as an offset and not a factor, though changes within a host were good to 28%."], "members": [{"member": "(+1/0)", "note": "Its own record has further notes. HSE06's, DD-r²SCAN's and HISS's rest on an extended curve.", "HSE06": 1.1, "DD-r²SCAN": 1.27, "HISS": 1.37}, {"member": "(0/-1)", "note": "-1 is never the stable charge. Its own record has further notes. HSE06's, DD-r²SCAN's, HISS's and r²SCAN's rest on an extended curve.", "HSE06": 0.92, "DD-r²SCAN": 1.04, "HISS": 1.05}, {"member": "(-1/-2)", "note": "-1 is never the stable charge. Its own record has further notes. r²SCAN's rests on an extended curve.", "HSE06": 0.78, "DD-r²SCAN": 0.83, "HISS": 0.89, "r²SCAN": 0.64}]}, {"quantity": "the classical barrier to capturing an electron, in eV, where the level is in the gap and the curves give one under 2.5", "methods_and_checks": ["DFT, in supercells of 120 to 224 sites, with the screened hybrid HSE06, r²SCAN with 1/ε∞ of exact exchange (DD-r²SCAN), the middle-range hybrid HISS and plain r²SCAN. Each has its own band edges and its own curves, along the line between the two charges' minima. A small v is a vacancy. These missed their lab check: half of 16 in HSE06 were 0.12 to 2.3 eV where the measured activation energy is under 0.09, so a high one doesn't show that the real capture is slow."], "members": [{"member": "(+1/0)", "note": "Its own record has further notes. HSE06's is over 2.5."}, {"member": "(0/-1)", "note": "-1 is never the stable charge. Its own record has further notes. HSE06's, DD-r²SCAN's and HISS's rest on an extended curve.", "DD-r²SCAN": 0.06}, {"member": "(-1/-2)", "note": "-1 is never the stable charge. Its own record has further notes.", "DD-r²SCAN": 0.04}]}]}